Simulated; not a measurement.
{"material": "amorphous SiO₂/largely crystalline HfO₂ with an oxide layer of 50% La and 50% Pm", "family": "dipole layers between amorphous silica and largely crystalline hafnia", "design": {"dopant": "La", "codopant": "Pm", "share": 50}, "added_cations_1e14_per_cm2": {"La": 3.63, "Pm": 3.63}, "method": "Learned potentials made this structure. NEP89 quenched the two films, and PET-MAD relaxed them, and then, with every mass set to 25 u, melted the middle of the stack at 5000 K, held it at 3200 K for 4.5 ps, cooled it to 1400 K in 9 ps and then to 100 K, and relaxed it. r²SCAN in our DFT code at 500 eV (PAW, Γ point, dipole correction) then relaxed it for up to 12 steps, towards 0.12 eV/Å. Atoms tagged 0 stayed where the potentials put them, and those tagged 2 moved as one body. The undoped stacks' and crystalline oxides' values were calculated beforehand in our DFT code, with the same PAW files. A threshold shift is the vacuum step of a blank, which is the same stack with a layer of HfO₂, less this stack's. The learned potential is poor for open 4f shells, so it melted La in place of Pm, and only the DFT relaxation tells the two apart. There Pm is trivalent, with its 4f electrons held in the core, so their levels are left out of the gap.", "check_against_measurements": "This method missed its check: for six elements, differences between mean shifts were 0.32 V off, where 0.25 was allowed and predicting no change gives 0.44. That supports a large change's direction, and not its size. The other quantities are unchecked. No measured shift was compared for Pm.", "limits": "There is no silicon channel, gate metal or fixed charge, and the layer was put at the interface by hand. The potentials have no explicit long-range electrostatics. PET-MAD's energies favour large dipoles more than r²SCAN's do, so it probably exaggerates differences between layers. The slab's free faces can set its gap. The melt's height is fixed by an assumed volume for each oxide, which the added thickness mostly repeats.", "note": "This is one small glass. Its step scatters from glass to glass by 0.6 to 1.2 V, depending on the layer, so only the mean of many is a prediction. A state's shares are as our DFT code divides it among the atoms, and another division would give other shares.", "caution": "Some of these results are doubtful; see the notes after them.", "zero_of_the_shifts": "The blank only adds HfO₂ to HfO₂, which should shift nothing, yet its vacuum step lies 0.26 ± 0.05 V from that of the stack with no layer, for an unknown cause. So the zero of these shifts is unsure by about that much, and those from the blank were mostly more negative than the measured ones.", "threshold_shift_of_all_cells_V": {"mean": -0.675, "standard_error": 0.064, "cells": 128, "mean_from_the_stack_with_no_layer": -0.411}, "r2SCAN": {"vacuum_step_hafnia_less_silica_eV": -0.347, "slab_gap_eV": 3.986, "highest_filled_state_shares": {"O": 0.95, "Si": 0.0, "Hf": 0.04, "Pm": 0.01, "La": 0.01}, "lowest_empty_state_shares": {"O": 0.54, "Si": 0.1, "Hf": 0.01, "Pm": 0.22, "La": 0.12}, "threshold_shift_V": -1.577, "largest_force_left_eV_per_angstrom": 0.113, "dopants": {"La": {"effective_coordination_number": 5.37, "oxygen_bond_angstrom": 2.429, "share_of_its_oxygens_on_Si": 0.65, "share_of_its_oxygens_on_Hf": 0.43}, "Pm": {"effective_coordination_number": 4.98, "oxygen_bond_angstrom": 2.352, "share_of_its_oxygens_on_Si": 0.61, "share_of_its_oxygens_on_Hf": 0.52}}, "Si_O_Si_bridges": 39, "oxygens_on_one_Si": 18, "O_O_bonds": 0}, "structure_from_the_learned_potentials": {"cell_angstrom": [10.5, 10.5, 29.0], "elements": "O O O O O Si O Si O O O O Si O Si O Si O Si O O O O Si O Si Si Si O Si O O O Si O Si Si O Si Si O O Si O O Si O Si O O O O O O O Si Si O O O O Si O O O O O O Si O O Si O O O O Hf O Hf Hf Hf Hf O O O O O O O Hf O O O O O O Hf O Hf Hf O O O O O O Hf O O O O Hf O Hf O O O Hf O Hf O O O O Hf O O O O O Hf Hf Hf O O Hf Hf O O Hf O Hf Hf Hf Pm O O Pm La O O O La O O O O Pm O La Pm La O O", "tags": "11101000101010011001111111101001000111111101001000110011101000000100001011211122222121222121112122121111212211212121222222112212221211111211211211111111111111111111", "positions_angstrom": [[4.021, 3.26, 12.146], [1.981, 8.032, 9.739], [5.972, 4.96, 11.124], [7.817, 4.798, 7.809], [2.432, 4.88, 14.062], [1.522, 1.25, 6.058], [5.402, 3.393, 7.552], [4.64, 0.647, 6.189], [8.815, 10.305, 15.465], [2.52, 8.545, 5.238], [3.969, 4.407, 9.631], [1.077, 5.396, 6.539], [4.683, 0.249, 9.273], [9.558, 6.74, 7.77], [8.636, 4.002, 6.652], [9.754, 0.839, 9.17], [2.213, 5.693, 12.651], [3.071, 0.876, 5.944], [10.462, 2.067, 8.411], [6.447, 9.793, 16.006], [1.259, 4.911, 11.53], [7.568, 6.63, 9.641], [7.439, 6.566, 14.623], [8.648, 4.416, 12.929], [9.544, 3.587, 11.839], [1.92, 8.918, 12.86], [4.615, 9.923, 13.199], [1.106, 8.886, 5.955], [9.657, 7.786, 14.354], [4.436, 5.568, 5.557], [0.708, 10.421, 5.495], [0.625, 2.987, 9.719], [4.964, 9.688, 5.555], [10.241, 6.297, 6.35], [1.336, 2.779, 5.452], [9.03, 6.398, 14.909], [7.894, 9.746, 16.709], [8.147, 5.766, 12.097], [4.41, 4.5, 11.209], [6.562, 9.166, 11.024], [3.713, 5.786, 11.963], [9.718, 5.178, 9.744], [2.011, 4.146, 6.085], [8.155, 9.246, 11.124], [1.316, 8.785, 7.582], [4.153, 4.334, 8.036], [7.572, 3.575, 13.728], [5.995, 3.208, 6.028], [0.04, 7.7, 5.572], [4.352, 5.691, 7.178], [1.806, 7.266, 12.791], [9.661, 5.103, 14.051], [7.597, 3.036, 5.922], [9.241, 5.176, 5.683], [3.119, 10.215, 9.122], [0.054, 4.187, 10.714], [6.962, 6.226, 11.108], [9.753, 3.099, 7.394], [6.236, 7.607, 11.573], [5.626, 4.54, 5.163], [3.855, 8.33, 7.477], [4.02, 8.399, 5.847], [4.667, 7.1, 5.111], [5.421, 1.825, 5.423], [1.115, 1.322, 7.603], [5.989, 10.089, 12.281], [2.792, 3.655, 7.438], [5.012, 0.698, 7.773], [2.661, 8.774, 8.499], [3.067, 4.83, 5.043], [4.569, 1.38, 10.358], [8.626, 5.834, 8.738], [0.451, 8.082, 18.287], [5.631, 3.19, 19.821], [2.214, 2.094, 23.956], [2.478, 3.086, 19.574], [3.824, 9.757, 19.813], [5.702, 5.728, 20.288], [7.464, 8.491, 23.529], [2.212, 5.905, 22.434], [0.464, 8.492, 23.532], [0.464, 3.241, 23.531], [7.464, 7.018, 22.141], [9.265, 0.5, 20.225], [0.463, 9.743, 21.947], [2.159, 0.489, 20.215], [0.464, 1.77, 22.141], [5.715, 7.346, 23.955], [0.464, 4.493, 21.948], [5.664, 6.693, 18.373], [9.212, 9.785, 23.902], [7.474, 5.667, 18.302], [2.183, 5.616, 20.341], [5.309, 6.951, 16.409], [9.213, 2.094, 23.955], [0.486, 2.954, 18.202], [3.964, 8.491, 23.532], [7.463, 1.768, 22.141], [3.391, 2.584, 14.412], [5.713, 5.905, 22.433], [2.467, 2.369, 16.256], [1.906, 2.041, 13.282], [3.876, 5.52, 18.311], [7.53, 2.917, 18.048], [2.213, 7.344, 23.957], [9.146, 8.425, 19.904], [5.713, 0.656, 22.431], [9.214, 7.344, 23.956], [5.674, 0.101, 20.288], [6.666, 8.271, 18.984], [3.962, 4.491, 21.95], [0.399, 9.54, 19.791], [7.463, 9.742, 21.945], [2.278, 6.984, 18.583], [3.962, 9.741, 21.948], [4.134, 8.128, 18.632], [2.211, 9.786, 23.905], [2.213, 0.656, 22.432], [0.464, 7.019, 22.142], [9.214, 0.656, 22.43], [5.714, 2.095, 23.956], [5.713, 4.537, 23.907], [9.569, 6.051, 16.386], [9.349, 5.688, 20.223], [7.464, 3.24, 23.532], [3.964, 1.769, 22.142], [0.609, 5.563, 18.272], [3.963, 7.017, 22.145], [7.461, 4.492, 21.948], [2.211, 4.536, 23.908], [7.371, 4.168, 19.724], [9.214, 5.905, 22.432], [7.522, 9.748, 19.867], [9.208, 3.176, 19.966], [8.556, 8.325, 17.072], [9.238, 1.889, 18.383], [2.129, 1.603, 18.233], [9.213, 4.534, 23.905], [2.15, 8.455, 20.047], [4.04, 4.307, 19.906], [5.714, 9.786, 23.904], [0.523, 4.302, 19.835], [9.259, 6.844, 18.479], [3.964, 3.24, 23.532], [5.151, 5.802, 14.547], [2.358, 7.595, 16.654], [7.913, 0.233, 18.008], [0.418, 8.926, 16.045], [7.608, 8.879, 13.902], [3.601, 0.235, 18.018], [5.746, 9.553, 9.693], [9.354, 2.543, 16.278], [4.125, 9.066, 16.256], [4.968, 8.584, 14.046], [0.484, 0.329, 18.09], [0.796, 9.648, 11.939], [5.053, 3.619, 15.142], [10.301, 9.194, 9.968], [4.42, 0.765, 14.119], [7.155, 2.445, 15.729], [0.521, 4.075, 16.084], [2.47, 1.534, 11.242], [3.324, 9.646, 12.228], [2.003, 9.332, 14.416]]}, "structure_after_r2SCAN": {"cell_angstrom": [10.5, 10.5, 29.0], "elements": "O O O O O Si O Si O O O O Si O Si O Si O Si O O O O Si O Si Si Si O Si O O O Si O Si Si O Si Si O O Si O O Si O Si O O O O O O O Si Si O O O O Si O O O O O O Si O O Si O O O O Hf O Hf Hf Hf Hf O O O O O O O Hf O O O O O O Hf O Hf Hf O O O O O O Hf O O O O Hf O Hf O O O Hf O Hf O O O O Hf O O O O O Hf Hf Hf O O Hf Hf O O Hf O Hf Hf Hf Pm O O Pm La O O O La O O O O Pm O La Pm La O O", "tags": "11101000101010011001111111101001000111111101001000110011101000000100001011211122222121222121112122121111212211212121222222112212221211111211211211111111111111111111", "positions_angstrom": [[4.017, 3.422, 12.096], [1.985, 8.029, 9.731], [5.996, 5.093, 11.113], [7.817, 4.798, 7.809], [2.351, 5.052, 13.918], [1.522, 1.25, 6.058], [5.402, 3.393, 7.552], [4.64, 0.647, 6.189], [8.934, 10.685, 15.172], [2.52, 8.545, 5.238], [3.981, 4.492, 9.616], [1.077, 5.396, 6.539], [4.623, 0.282, 9.26], [9.558, 6.74, 7.77], [8.636, 4.002, 6.652], [9.754, 0.846, 9.16], [2.214, 5.884, 12.514], [3.071, 0.876, 5.944], [10.462, 2.067, 8.411], [6.521, 10.306, 15.676], [1.328, 5.074, 11.364], [7.548, 6.696, 9.548], [7.502, 6.866, 14.368], [8.735, 4.585, 12.817], [9.663, 3.679, 11.826], [1.952, 9.099, 12.678], [4.662, 10.164, 12.989], [1.106, 8.886, 5.955], [9.748, 8.081, 14.132], [4.436, 5.568, 5.557], [0.708, 10.421, 5.495], [0.642, 3.015, 9.682], [4.964, 9.688, 5.555], [10.241, 6.297, 6.35], [1.336, 2.779, 5.452], [9.089, 6.707, 14.685], [7.959, 10.191, 16.406], [8.254, 5.893, 11.926], [4.433, 4.65, 11.176], [6.592, 9.251, 10.891], [3.755, 5.961, 11.91], [9.719, 5.179, 9.703], [2.011, 4.146, 6.085], [8.192, 9.312, 10.912], [1.316, 8.785, 7.582], [4.153, 4.334, 8.036], [7.594, 3.793, 13.551], [5.995, 3.208, 6.028], [0.04, 7.7, 5.572], [4.352, 5.691, 7.178], [1.816, 7.452, 12.659], [9.716, 5.356, 13.909], [7.597, 3.036, 5.922], [9.241, 5.176, 5.683], [3.076, 10.242, 9.069], [0.121, 4.253, 10.656], [6.998, 6.344, 11.041], [9.753, 3.099, 7.394], [6.285, 7.723, 11.526], [5.626, 4.54, 5.163], [3.855, 8.33, 7.477], [4.02, 8.399, 5.847], [4.667, 7.1, 5.111], [5.421, 1.825, 5.423], [1.115, 1.322, 7.603], [6.063, 10.278, 12.085], [2.792, 3.655, 7.438], [5.012, 0.698, 7.773], [2.661, 8.774, 8.499], [3.067, 4.83, 5.043], [4.509, 1.434, 10.319], [8.626, 5.834, 8.738], [0.444, 8.517, 18.006], [5.622, 3.686, 19.584], [2.219, 2.617, 23.65], [2.489, 3.581, 19.289], [3.835, 10.261, 19.512], [5.699, 6.238, 19.996], [7.469, 9.015, 23.223], [2.217, 6.428, 22.128], [0.468, 9.016, 23.226], [0.469, 3.764, 23.225], [7.469, 7.542, 21.835], [9.27, 1.004, 19.912], [0.468, 10.266, 21.641], [2.164, 0.993, 19.906], [0.469, 2.293, 21.835], [5.72, 7.87, 23.649], [0.469, 5.016, 21.643], [5.681, 7.188, 18.112], [9.216, 10.309, 23.596], [7.477, 6.151, 18.042], [2.194, 6.122, 20.05], [5.337, 7.383, 16.151], [9.218, 2.617, 23.649], [0.495, 3.382, 17.958], [3.969, 9.014, 23.226], [7.468, 2.292, 21.835], [3.372, 2.994, 14.186], [5.718, 6.428, 22.127], [2.434, 2.87, 16.035], [1.86, 2.276, 13.169], [3.886, 6.015, 18.023], [7.489, 3.354, 17.822], [2.218, 7.868, 23.651], [9.124, 8.927, 19.578], [5.718, 1.179, 22.125], [9.218, 7.868, 23.651], [5.68, 0.601, 19.982], [6.667, 8.83, 18.582], [3.966, 5.014, 21.644], [0.393, 10.015, 19.483], [7.468, 10.265, 21.639], [2.292, 7.458, 18.314], [3.966, 10.264, 21.642], [4.144, 8.605, 18.374], [2.216, 10.31, 23.599], [2.218, 1.179, 22.126], [0.469, 7.542, 21.836], [9.218, 1.18, 22.124], [5.718, 2.619, 23.65], [5.718, 5.06, 23.601], [9.58, 6.398, 16.176], [9.405, 6.208, 19.925], [7.468, 3.764, 23.226], [3.969, 2.292, 21.836], [0.692, 5.978, 17.95], [3.968, 7.541, 21.839], [7.466, 5.015, 21.642], [2.215, 5.059, 23.602], [7.36, 4.648, 19.452], [9.219, 6.429, 22.126], [7.524, 10.253, 19.556], [9.21, 3.7, 19.675], [8.588, 8.743, 16.723], [9.232, 2.379, 18.108], [2.132, 2.064, 17.962], [9.218, 5.058, 23.599], [2.147, 8.966, 19.745], [4.034, 4.803, 19.615], [5.719, 10.31, 23.598], [0.554, 4.774, 19.545], [9.272, 7.287, 18.189], [3.968, 3.764, 23.227], [5.269, 6.232, 14.34], [2.356, 8.085, 16.398], [7.972, 0.695, 17.679], [0.406, 9.324, 15.816], [7.72, 9.229, 13.708], [3.64, 0.724, 17.711], [5.683, 9.563, 9.613], [9.329, 2.987, 16.058], [4.135, 9.5, 16.002], [5.026, 8.836, 13.852], [0.522, 0.742, 17.752], [0.859, 9.848, 11.725], [5.053, 4.042, 14.889], [10.324, 9.262, 9.879], [4.385, 1.016, 13.858], [7.079, 2.767, 15.542], [0.529, 4.457, 15.894], [2.384, 1.598, 11.214], [3.379, 9.767, 12.037], [1.984, 9.615, 14.195]]}, "notes_on_the_results": {"known_limit": "Where our DFT code holds a lanthanide's 4f shell in the core, it uses pslibrary's PAW files with an added f projector. That projector was set by agreement with VASP, so a repeat in VASP isn't wholly independent. "}, "run_times": ["melt and quench of 2 cells with the learned potential PET-MAD, 64 runs (164 atoms): 2,078 to 4,706 s each on 4 vCPUs (AMD EPYC, Intel Xeon).", "r²SCAN relaxation in our DFT code, 128 runs (164 atoms): 149 to 1,070 s each on 16 vCPUs (AMD EPYC, Intel Xeon).", "HSE06 single point in our DFT code, 4 runs (164 atoms): 526 to 915 s each on 16 vCPUs (AMD EPYC, Intel Xeon)."]}